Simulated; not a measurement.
{"formula": "MgHfPt4Si2", "space_group": "Amm2", "property": "Bader charges", "method": {"name": "r²SCAN, with Bader's analysis of the density", "program": "our DFT code", "known_error": "In our tests on over 100 crystals, our DFT code's and VASP's mean charges of an element differed by 0.01 e in the median, and by about 0.3 e at most, in perchlorates, where our DFT code's match a calculation with all the electrons."}, "notes": ["A Bader charge is not an oxidation state: in a salt it's usually smaller, and in an alloy it also counts how the atoms share the space.", "Our own script averages the atoms' charges, and gives any maximum of the density on a bond between two like atoms of a non-metal or metalloid to those atoms.", "Electrons between the atoms, as in an electride, count as an atom's unless the density has a maximum there.", "The values leave out spin–orbit coupling."], "structure": {"cell": {"a": 6.956, "b": 3.646, "c": 9.935}, "sites": [["Mg", "2a", 0, 0, 0], ["Hf", "2b", 0.5, 0, 0.0872], ["Pt", "4c", 0.2055, 0, 0.6769], ["Pt", "4c", 0.2969, 0, 0.4011], ["Si", "2a", 0, 0, 0.2749], ["Si", "2b", 0.5, 0, 0.8075]], "relaxed_in": "r²SCAN", "starting_structure": "a calculated one from the Open Quantum Materials Database"}, "values": {"mean_charges_e": {"Mg": 1.67, "Hf": 1.92, "Pt": -1.35, "Si": 0.9}, "mean_basin_volumes_Å3": {"Mg": 5.5, "Hf": 12.6, "Pt": 21.7, "Si": 10.5}}, "ground_state": {"method": "r²SCAN", "program": "our DFT code", "energy_above_hull_meV_per_atom": 28, "magnetic_order": "none"}, "run_times": {"this_property": ["Our DFT code, r²SCAN single point with Bader charges (8 atoms, 750 k-points): 80 s on 4 vCPUs (Intel Xeon)."]}}